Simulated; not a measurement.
{"step": "CCHCHCHC* → CHCHCHC* + C*", "face": "CsCl-type RuSi(110)", "about": "Part of a network of reactions for the thermal atomic layer deposition of RuSi on itself. The slab was cut from the crystal at rev-vdW-DF2's lattice (a = 2.931 Å), and is 6.3 Å thick, with its lowest 50% of atoms held and Ru and Si outermost. In rev-vdW-DF2 it had the lowest surface energy of 8 endings of 5 low-index faces that aren't polar, each in its smallest cell, at chemical potentials midway between those of the film's equilibria with its two neighbouring solids. In rev-vdW-DF2's tests of this slab with Cl, CO and an adatom, a finer k-mesh than the energies' moved an energy of adsorption by up to 0.03 eV (1.5%), a wider cell (where the site was the same) by 0.02 eV (1.1%), and more held layers by 0.04 eV (2.2%), where the percentages are of those energies' mean size. The film is taken to be this form of the crystal, though it may grow in another, or be amorphous.", "method": "Plane-wave PAW DFT in our DFT code. rev-vdW-DF2 made the structures and vibrations, from starts that learned potentials proposed, and r²SCAN+rVV10, optB88-vdW and RPBE are single points on those structures. optB88-vdW is close kin to rev-vdW-DF2, so their agreement shows little, and RPBE has no dispersion, so it binds large fragments too weakly. A star marks what is adsorbed. Each fragment is alone in its cell on a clean face, where a film that grows is crowded and rough. Energies are electronic, with no zero-point energy unless they say so. The slab is Ru32Si32, with its lowest 32 atoms held, in a cell of 0.97 nm² by 22.5 Å, with a dipole correction. Its k-mesh is 2×2 shifted for structures and 3×3 for energies, which are extrapolated from a Gaussian smearing of 0.2 eV. Each energy had a search for lower electronic states. rev-vdW-DF2's also tested for a magnet, and the other methods have spin only where it found one. Wavenumbers are with the slab held still, so by the reduced mass the stretch of a bond to one of its atoms is too low, by up to about half where that atom is much the lighter. Reactants and products are each at their lowest found, and apart, from runs that aren't among those timed here. Atoms count as bonded within 1.22 times the sum of their covalent radii plus 0.1 Å, and hollows of different stacking aren't told apart.", "search": "The learned potential PET-MAD began 18 scans and 40 guesses with the bonds half made, and refined the lowest, which it also tried at 24 other places. Another learned potential climbed from 32 copies of the lowest tops. DFT tried 3 of the lowest paths, and a lower one may exist. Moves between sites and conformers are taken to be faster than the step. One calculator jumped between all these structures, which is the likely cause of any warning on its trajectory's energy.", "known_errors": ["Against 15 barriers of small molecules on Ru, Rh, Ir and NiAl, derived from measurements (three are those of functionals that match molecular beams, one of them RPBE), the mean absolute error was 0.41 eV (46% of the mean size) in rev-vdW-DF2, 0.50 (55%) in r²SCAN+rVV10, 0.35 (39%) in optB88-vdW and 0.16 (18%) in RPBE. On average rev-vdW-DF2 put the 7 from the gas 0.56 eV (77%) too low, the 5 splittings on the surface 0.29 eV (31%) too low and the 3 recombinations 0.28 eV (22%) too high. In rev-vdW-DF2, 29 differences between them of over 0.2 eV (0.87 on average) were 58% off, and 86% had the right sign. So rev-vdW-DF2 missed our pass mark (0.2 eV and 25%, with differences under 50% off and 85% right in sign). RPBE met it. Trends between faces are barely tested. No measured case had a halogen, a precursor or a large ligand, or was on Mo or a silicide.", "A random 162 steps were searched again on PET-MAD alone, about three times as hard and from another seed. In rev-vdW-DF2 its top was over 0.1 eV lower (about 14% of a typical barrier) in 24, and that much higher in 11. Only 10 of the lower ones were converged saddles that lead to the products, and those were at most 0.5 eV lower.", "As a test of the program alone, VASP made r²SCAN+rVV10 single points on the same structures for 1099 steps of smaller fragments without spin. Its barriers differed from our DFT code's by a mean 0.004 eV (0.6% of their mean size), and by at most 0.03."], "outcome": "The top is a saddle that was converged on DFT's forces, with a negative curvature along its mode. DFT relaxations from its two sides gave the structures before and after it. Those could stop at 0.05 eV/Å, so either may be a shelf and no true minimum.", "top_above_the_reactants_eV": {"rev-vdW-DF2": 1.66, "r²SCAN+rVV10": 1.72, "optB88-vdW": 1.65, "RPBE": 1.73, "range": "0.08 eV, 5% of their mean size (0.07 eV without RPBE)"}, "reaction_energy_eV": {"rev-vdW-DF2": 0.76, "r²SCAN+rVV10": 0.6, "optB88-vdW": 0.78, "RPBE": 1.1, "range": "0.50 eV, 62% of their mean size (0.18 eV without RPBE)", "signs": "agree"}, "rates": {"about": "By transition-state theory, at kT/h over the highest in free energy of the top and the two sides, with no tunnelling, diffusion or count of equivalent paths. Where two fragments meet, a constant is per site, and is to be multiplied by both coverages. The adsorbate's atoms vibrate harmonically on a rigid slab, with imaginary modes and those under 50 cm⁻¹ raised to that, which understates the entropy of what is loosely bound.", "°C": [200, 300, 400], "forward": {"rev-vdW-DF2_zero_point_change_to_the_top_eV": -0.05, "rev-vdW-DF2_prefactor_over_the_top_at_300_°C_per_s": "5.6e+12", "log10_rate_constant_per_s": {"rev-vdW-DF2": [-4.5, -1.4, 0.7], "r²SCAN+rVV10": [-5.1, -2.0, 0.2], "optB88-vdW": [-4.3, -1.3, 0.8], "RPBE": [-5.2, -2.0, 0.2], "range": [0.9, 0.7, 0.6], "range_without_RPBE": [0.8, 0.7, 0.6]}}, "backward": {"rev-vdW-DF2_zero_point_change_to_the_top_eV": -0.01, "rev-vdW-DF2_prefactor_over_the_top_at_300_°C_per_s": "7.8e+12", "log10_rate_constant_per_s": {"rev-vdW-DF2": [3.4, 5.0, 6.2], "r²SCAN+rVV10": [1.1, 3.1, 4.6], "optB88-vdW": [3.7, 5.4, 6.5], "RPBE": [6.3, 7.5, 8.3], "range": [5.2, 4.4, 3.7], "range_without_RPBE": [2.6, 2.3, 1.9]}}}, "in_rev-vdW-DF2": {"apart": {"CCHCHCHC*": "C to 2 Ru and 1 Si (×2); C to 1 Ru", "C*": "C to 3 Ru and 2 Si", "CHCHCHC*": "C to 2 Ru and 1 Si; C to 1 Ru (×2); C to 1 Ru and 1 Si"}, "along_the_path": {"before": {"eV_against_the_top_on_the_structures_mesh": -1.69, "parting_C1–C2_Å": 1.43, "bonded": "C to 2 Ru and 1 Si (×2); C to 1 Ru"}, "top": {"eV_against_the_top_on_the_structures_mesh": 0.0, "parting_C1–C2_Å": 2.41, "bonded": "C to 2 Ru and 1 Si (×2); C to 1 Ru"}, "after": {"eV_against_the_top_on_the_structures_mesh": -0.46, "parting_C1–C2_Å": 3.17, "bonded": "C to 2 Ru and 1 Si (×2); C to 1 Ru and 1 Si; C to 1 Ru"}}, "at_the_top": {"bonds_to_the_slab_Å": {"C1–Si(s)": [1.82], "C1–Ru(s)": [1.92, 2.05], "C2–Ru(s)": [2.11], "C8–Si(s)": [1.81], "C8–Ru(s)": [2.09, 2.13]}, "own_bonds_Å": {"C2–H3": 1.09, "C2–C4": 1.38, "C4–H5": 1.09, "C4–C6": 1.41, "C6–H7": 1.09, "C6–C8": 1.4}, "bader_charge_e": -2.26, "bader_charges_e": {"C1": -1.13, "C2": -0.19, "H3": 0.04, "C4": -0.01, "H5": 0.04, "C6": -0.01, "H7": 0.05, "C8": -1.05}, "work_function_eV": {"clean": 5.14, "with_it": 4.72}, "d_band_centre_of_the_bonded_atoms_when_clean_eV": -1.33, "largest_move_of_a_slab_atom_Å": 0.37, "wavenumbers_cm-1": "109i 180 190 369 411 422 450 499 542 604 674 696 804 832 898 1054 1101 1185 1260 1394 1445 3036 3054 3069", "structure_Å": "C1 0.00 0.00 0.95; C2 0.50 -2.05 2.11; H3 1.48 -1.74 2.48; C4 -0.44 -2.56 2.98; H5 -0.23 -2.74 4.04; C6 -1.72 -2.78 2.42; H7 -2.58 -3.10 3.01; C8 -1.84 -2.42 1.07; Si(s) -1.43 0.80 0.14; Ru(s) 1.50 0.58 -0.09; Ru(s) -0.07 -1.86 0.09; Si(s) -3.03 -1.61 -0.02; Ru(s) -1.83 -4.20 -0.10"}}, "run_times": ["a search for a fragment's poses with the learned potential PET-MAD (72 atoms): 291 s on 16 vCPUs (AMD EPYC).", "a search for a step's saddles with the learned potential PET-MAD (72 atoms): 261 s on 16 vCPUs (AMD EPYC).", "rev-vdW-DF2 search for a saddle and its ends in our DFT code, with the learned potential PET-MAD choosing the steps (72 atoms): 413 s on 16 vCPUs (AMD EPYC).", "rev-vdW-DF2 relaxation of a slab in our DFT code (64 atoms): 22 s on 16 vCPUs (AMD EPYC).", "rev-vdW-DF2 single point on a slab in our DFT code, with a search for lower electronic states, 3 runs (64 to 72 atoms): 13 to 194 s each on 16 vCPUs (AMD EPYC).", "r²SCAN+rVV10 single point on a slab in our DFT code, with a search for lower electronic states, 2 runs (64 to 72 atoms): 57 to 82 s each on 16 vCPUs (AMD EPYC).", "optB88-vdW single point on a slab in our DFT code, with a search for lower electronic states, 2 runs (64 to 72 atoms): 25 to 27 s each on 16 vCPUs (AMD EPYC).", "RPBE single point on a slab in our DFT code, with a search for lower electronic states, 2 runs (64 to 72 atoms): 15 to 19 s each on 16 vCPUs (AMD EPYC).", "searches for saddles and their ends with a learned potential, and not DFT (72 atoms): 18 s on one shared H100.", "rev-vdW-DF2 force constants of an adsorbate by finite differences in our DFT code, 2 runs (72 atoms): 246 to 255 s each on 16 vCPUs (AMD EPYC)."]}